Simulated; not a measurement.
{"material": "Fd-3m TiW(111) [bcc (111)] on P6₃/mmc Ru(0001)", "family": "joints between two conductors", "design": {"substrate": "Ru", "film": "TiW", "fit": 1}, "method": "One abrupt interface between two stoichiometric slabs in vacuum, at 0 K, with the film strained to the substrate. Indices are on the axes of each space group's standard setting. Each crystal was relaxed beforehand in r²SCAN+rVV10 in VASP. The learned potential PET-MAD ranked its faces and endings, and with D3 chose the arrangement, and but for magnetic metals and some other magnets set the film's thinning and inner displacements and each slab's far face, which DFT holds as they are. r²SCAN+rVV10 in our DFT code (PAW, 480 eV, dipole correction) relaxed up to 6 Å on each side of the interface, and the same atoms of each slab alone, for up to three pairs of endings. The values are those of the pair with the highest work of separation less the cost of its two cuts, which is the potential's less what the bare slabs gain in DFT.", "check_against_measurements": {"summary": "The works were compared with published values for 30 pairs. The 6 pairs of solid elements, whose values rest on estimated surface energies, were 0.27 J/m² off (root mean square), but the 24 of a metal on a carbide, nitride or boride, mostly measured as liquid drops and then raised by 28% (the median by which the solid metals' calculated surface energies exceed their liquids' measured surface tensions), were 1.3 J/m² too high on average, and their differences hardly beat predicting none (1.15 against 1.26 J/m²). The work functions of 41 faces, nearly all of elements, were 0.31 eV off, and 0.11 eV too low on average. Works between other compounds, and the distance, are unchecked. About a fifth of the library was added after this comparison: most of its magnets, ordered alloys and semimetals, every crystal of over 24 atoms, and those with Pr, Nd or a noble gas.", "properties": {"work of separation": {"bar": "missed, with an error in a change of 1.18 J/m², against a bar of 0.45 and 1.44 for predicting no change", "least_change_taken_as_resolved": "1.45 J/m²"}, "contact potential": {"bar": "missed, with an error in a change of 0.41 eV, against a bar of 0.30 and 0.82 for predicting no change", "least_change_taken_as_resolved": "0.45 eV"}}}, "warnings": ["Under this face, TiW's ordered cell has planes with unlike shares of Ti and W, where a random alloy's are alike. So its bare levels and the values belong to this ordering and ending, and needn't be the alloy's.", "TiW is a small ordered cell, which stands for a crystal whose mixed atoms are usually disordered.", "Nothing tests how far the two crystals would react in time, or whether this interface could be grown. Other faces, endings or oxygen contents can give very different values."], "substrate": {"formula": "Ru", "space_group": "P6_3/mmc", "lattice_lengths_A": [2.699, 2.699, 4.267], "face": "(0001)", "cells_in_the_ending": 1, "outer_planes_before_relaxing": "Ru, Ru at 2.1 Å", "bare_work_function_eV": 5.14}, "film": {"formula": "TiW", "space_group": "Fd-3m", "lattice_lengths_A": [6.341, 6.341, 6.341], "face": "(111)", "cells_in_the_ending": 1, "outer_planes_before_relaxing": "W, W at 0.9 Å, Ti at 1.8 Å, Ti at 2.7 Å", "on_the_relaxed_bare_face": "each element's outermost atom lies at a depth of 0.0 Å for W and 1.3 Å for Ti", "note": "The lattice lengths are the unstrained crystal's, and the bare levels the strained film's.", "bare_work_function_eV": 4.49}, "fit": "1 cell of TiW(111) on 3 of Ru(0001), with [1-10] along [1-100], in 18.9 Å² and 34 atoms; the film is strained by +4.3% and +4.3% in the plane and −4.3% along its normal", "values": {"work_of_separation_J_per_m2": 5.23, "shortest_distance_across_A": 2.49, "contact_potential_eV": -0.66}, "standard_errors": {"work_of_separation_J_per_m2": 0.12, "contact_potential_eV": 0.56, "shortest_distance_across_A": 0.05}, "definitions": {"work_of_separation_J_per_m2": "The energy to part the interface into two relaxed slabs, with the film still strained.", "shortest_distance_across_A": "The shortest distance between an atom of the substrate and one of the film.", "contact_potential_eV": "The film's work function less the substrate's, on the bare faces that join.", "standard_errors": "Rough allowances for tied endings, a field in a slab, charge in r²SCAN's bands or a semimetal's gap on the k-mesh. They aren't statistical, and leave out the method's own error."}, "search": ["the learned potential PET-MAD, with D3's dispersion, relaxed 30 placings of 3 pairs of endings, and has a work of separation of 5.38 J/m² for this one", "Ru ends, before relaxing and in one cell of its face, in Ru, Ru at 2.1 Å", "TiW ends, before relaxing and in one cell of its face, in W, W at 0.9 Å, Ti at 1.8 Å, Ti at 2.7 Å", "TiW's indices are on its ordered cell's axes, and its (111) is the (111) face of its parent bcc"], "other_endings": ["in the same DFT with TiW ending in Ti, Ti at 0.9 Å, W at 1.8 Å, W at 2.7 Å, which ranks 0.13 J/m² behind: contact potential −1.79 eV and work of separation 5.10 J/m², with a bare work function of 3.36 eV for TiW and Ti–Ru nearest across (its joined cell's furthest atom, of Ti, moved 0.22 Å)", "in the same DFT with TiW ending in Ti, W at 0.9 Å, W at 1.8 Å, Ti at 2.7 Å, which ranks 0.17 J/m² behind: contact potential −1.71 eV and work of separation 4.98 J/m², with a bare work function of 3.43 eV for TiW and Ti–Ru nearest across (its joined cell's furthest atom, of Ti, moved 0.26 Å)", "another pair of endings ties with the first, in this ranking or in the potential's alone, so its values could have come first"], "bonding": "shortest distance across 2.49 Å (W–Ru, the film's atom first); contacts within 1.17 times their covalent radii and 0.7 Å of both atoms' shortest: W–Ru 31.7 per nm² at 2.49–2.89 Å", "structure": {"cell_A": [[0.0, 4.675, 0.0], [-4.049, -2.338, 0.0], [0.0, 0.0, 38.4]], "symbols": "Ru Ru Ru Ru Ru Ru Ru Ru Ru Ru Ru Ru Ru Ru Ru Ru Ru Ru Ti Ti W W Ti Ti W W Ti Ti W W Ti Ti W W", "substrate_atoms": 18, "positions_from_the_learned_potential_A": [[-2.7, 1.56, 6.62], [-1.35, 0.78, 8.67], [-2.7, 1.56, 10.82], [-1.34, 0.78, 12.94], [-2.7, 1.56, 15.06], [-1.43, 0.72, 17.18], [-4.05, -0.78, 6.62], [-2.7, -1.56, 8.67], [-0.0, 1.56, 10.82], [-2.71, -1.56, 12.94], [-4.05, -0.78, 15.12], [-2.61, 3.07, 17.17], [-1.35, 3.89, 6.62], [-4.05, 0.78, 8.67], [-1.35, 3.89, 10.82], [-4.05, 0.77, 12.94], [-1.35, 3.89, 15.03], [-0.01, 3.21, 17.18], [-4.02, -0.78, 31.78], [-1.32, 3.9, 30.9], [-2.67, 1.56, 30.21], [-4.03, -0.78, 29.3], [-1.33, 3.89, 28.37], [-2.68, 1.55, 27.53], [-4.03, -0.78, 26.65], [-1.34, 3.89, 25.77], [-2.68, 1.55, 24.9], [-4.03, -0.78, 24.01], [-1.34, 3.89, 23.12], [-2.69, 1.55, 22.27], [-4.04, -0.79, 21.52], [-1.34, 3.89, 20.26], [-2.69, 1.55, 19.65], [-4.04, -0.79, 19.06]], "relaxed_positions_A": [[-2.7, 1.56, 6.62], [-1.35, 0.78, 8.67], [-2.7, 1.56, 10.82], [-1.35, 0.78, 12.96], [-2.7, 1.56, 15.08], [-1.45, 0.72, 17.19], [-4.05, -0.78, 6.62], [-2.7, -1.56, 8.67], [-0.0, 1.56, 10.82], [-2.7, -1.56, 12.96], [-4.04, -0.78, 15.09], [-2.57, 3.06, 17.2], [-1.35, 3.89, 6.62], [-4.05, 0.78, 8.67], [-1.35, 3.89, 10.82], [-4.05, 0.78, 12.96], [-1.34, 3.9, 15.06], [0.01, 3.24, 17.21], [-4.01, -0.76, 31.76], [-1.31, 3.91, 30.87], [-2.67, 1.57, 30.19], [-4.02, -0.77, 29.27], [-1.33, 3.91, 28.35], [-2.68, 1.57, 27.5], [-4.03, -0.77, 26.62], [-1.33, 3.9, 25.74], [-2.68, 1.57, 24.87], [-4.03, -0.77, 23.98], [-1.34, 3.89, 23.09], [-2.69, 1.54, 22.26], [-4.05, -0.8, 21.53], [-1.35, 3.86, 20.24], [-2.7, 1.52, 19.65], [-4.06, -0.83, 19.06]], "largest_force_eV_per_A": 0.039}, "run_times": ["structure search with the learned potential PET-MAD and D3 (34 atoms): 104 s on 16 vCPUs (AMD EPYC).", "r²SCAN+rVV10 relaxation of a slab in our DFT code, 7 runs (16 to 34 atoms): 27 to 86 s each on 16 vCPUs (AMD EPYC).", "r²SCAN+rVV10 single point of a slab in our DFT code, 7 runs (16 to 34 atoms): 15 to 101 s each on 16 vCPUs (AMD EPYC, Intel Xeon)."]}